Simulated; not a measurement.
{"formula": "Ni6MnO8", "space_group": "Fm-3m", "property": "phonon spectrum", "method": {"name": "harmonic phonons by finite displacements in r²SCAN+U", "program": "The DFT code for the forces and phonopy 4.13 for the interpolation, with our own scripts for the force constants and sums", "known_error": "In our tests of r²SCAN on magnetic insulators, mostly with a U, the highest optical frequency at Γ, without any longitudinal shift, was typically 1% from the measured one and at worst 35% (17 crystals), and the entropy, which lacks the spins' part, up to 22% too low (4)."}, "notes": ["The force constants are from frozen waves at 4 distinct wavevectors, on a superlattice that is at least 11 Å across.", "Its magnetic state has less symmetry than its space group, as has any distortion that comes with it, which can split modes, and where it makes two kinds of one named point, the softer is listed.", "The LO–TO splitting is from Born charges and ε∞ found by perturbation theory with PBEsol+U, on the crystal as relaxed in PBEsol+U, with a U of 3.9 eV on Mn and 6.2 eV on Ni, so the longitudinal modes and the highest frequency are less sure than the rest.", "The optical frequencies at Γ are without the shift of the longitudinal modes.", "The sums over the modes are given whether or not the crystal survives to each temperature, and leave out anharmonicity, thermal expansion and the spins' part.", "The forces are those of its calculated ferrimagnetic order at 0 K.", "An instability between the calculated wavevectors could be missed, as could a weak one to a uniform strain.", "The Debye temperature is that of a Debye spectrum with the same mean frequency, and can lie far from the usual one, which rests on the sound waves.", "The dispersion's lines are in the reciprocal axes of the conventional cell, and run from Γ up to the wave that doubles the primitive cell. A point with * is interpolated, which is least sure for the lowest branches, and can make a real mode imaginary. At ζ = 0 the longitudinal modes have their shift for that direction. The moments make some equivalent directions unlike. Each line is only one of those, and its indices don't say which.", "The remaining notes are on the crystal's structure and ground state.", "In our tests on oxides, the gap in r²SCAN with a U missed measured ones by 0.5 eV on average, and was about as often too wide as too narrow.", "r²SCAN+U can choose the wrong magnetic order, or give one to a crystal that really has none."], "caution": "The crystal's structure or ground state is in some doubt; see the notes after the results.", "values": {"has_imaginary_modes": false, "highest_frequency_cm-1": 641, "optical_frequencies_at_gamma_cm-1": [154, 155, 155, 206, 206, 207, 211, 211, 213, 213, 214, 241, 241, 246, 321, 327, 327, 334, 334, 334, 337, 367, 370, 370, 414, 428, 428, 440, 440, 452, 481, 487, 487, 491, 491, 561, 563, 563, 564, 564, 564, 598], "highest_longitudinal_frequency_at_gamma_cm-1": 634, "frequencies_at_zone_boundary_cm-1": {"L": [116, 116, 149, 151, 151, 183, 184, 191, 209, 214, 216, 225, 229, 236, 236, 244, 260, 276, 293, 303, 307, 358, 360, 363, 391, 400, 407, 411, 421, 424, 434, 435, 445, 504, 506, 512, 512, 522, 540, 540, 546, 551, 573, 598, 641], "X": [119, 119, 144, 145, 173, 192, 193, 197, 205, 206, 210, 230, 237, 239, 243, 243, 261, 288, 293, 293, 299, 346, 375, 376, 379, 380, 424, 429, 433, 442, 456, 461, 479, 487, 488, 495, 496, 510, 510, 546, 551, 576, 578, 593, 596]}, "dispersion_cm-1": {"(ζ, 0, 0)": {"ζ = 0": [0, 0, 0, 154, 155, 155, 206, 207, 207, 211, 211, 213, 213, 213, 241, 242, 246, 323, 327, 334, 334, 334, 336, 343, 367, 370, 370, 419, 428, 440, 440, 452, 471, 485, 487, 487, 491, 517, 561, 563, 564, 564, 565, 598, 631], "ζ = 1/2*": [76, 76, 138, 153, 153, 168, 201, 201, 205, 211, 213, 215, 224, 229, 231, 235, 254, 307, 311, 314, 327, 340, 353, 355, 379, 381, 395, 421, 428, 441, 448, 455, 471, 480, 485, 493, 506, 518, 536, 536, 560, 578, 579, 597, 617], "ζ = 1": [119, 119, 144, 145, 173, 192, 193, 197, 205, 206, 210, 230, 237, 239, 243, 243, 261, 288, 293, 293, 299, 346, 375, 376, 379, 380, 424, 429, 433, 442, 456, 461, 479, 487, 488, 495, 496, 510, 510, 546, 551, 576, 578, 593, 596]}, "(ζ, ζ, 0)": {"ζ = 0": [0, 0, 0, 154, 155, 155, 206, 207, 207, 211, 211, 213, 213, 213, 241, 242, 246, 321, 327, 334, 334, 334, 337, 345, 367, 370, 370, 414, 428, 440, 440, 452, 475, 481, 487, 487, 491, 517, 561, 563, 564, 564, 565, 598, 634], "ζ = 1/2*": [109, 113, 145, 157, 161, 186, 191, 192, 195, 212, 214, 219, 222, 227, 238, 249, 265, 287, 299, 306, 307, 358, 358, 361, 389, 396, 402, 412, 424, 424, 430, 449, 477, 491, 494, 507, 517, 519, 529, 540, 543, 553, 589, 597, 627], "ζ = 1": [119, 119, 144, 145, 173, 192, 193, 197, 205, 206, 210, 230, 237, 239, 243, 243, 261, 288, 293, 293, 299, 346, 375, 376, 379, 380, 424, 429, 433, 442, 456, 461, 479, 487, 488, 495, 496, 510, 510, 546, 551, 576, 578, 593, 596]}, "(ζ, ζ, ζ)": {"ζ = 0": [0, 0, 0, 154, 155, 155, 206, 207, 207, 211, 211, 213, 213, 213, 241, 242, 246, 322, 327, 334, 334, 334, 337, 344, 367, 370, 370, 416, 428, 440, 440, 452, 473, 482, 487, 487, 491, 517, 561, 563, 564, 564, 565, 598, 633], "ζ = 1/4*": [69, 69, 118, 152, 161, 162, 195, 196, 209, 210, 211, 222, 223, 227, 235, 239, 245, 312, 315, 318, 324, 346, 346, 348, 377, 381, 390, 412, 422, 432, 443, 453, 462, 484, 487, 503, 506, 518, 544, 544, 565, 566, 570, 598, 637], "ζ = 1/2": [116, 116, 149, 151, 151, 183, 184, 191, 209, 214, 216, 225, 229, 236, 236, 244, 260, 276, 293, 303, 307, 358, 360, 363, 391, 400, 407, 411, 421, 424, 434, 435, 445, 504, 506, 512, 512, 522, 540, 540, 546, 551, 573, 598, 641]}}, "density_of_states": {"bin_width_cm-1": 40, "percent_of_modes": [0, 1, 2, 7, 8, 16, 5, 8, 4, 8, 9, 6, 12, 7, 7, 2, 0]}, "mean_frequency_cm-1": 353, "mean_frequency_by_element_cm-1": {"Ni": 227, "Mn": 354, "O": 447}, "debye_temperature_of_the_mean_frequency_K": 677, "widest_gap_cm-1": 0, "zero_point_energy_meV_per_atom": 65.6, "vibrational_free_energy_meV_per_atom": {"50 K": 66, "100 K": 65, "200 K": 58, "298 K": 43, "600 K": -37, "1000 K": -199}, "vibrational_entropy_J_per_K_mol_atoms": {"50 K": 0.5, "100 K": 3.1, "200 K": 10.5, "298 K": 17.4, "600 K": 32.6, "1000 K": 44.8}, "isochoric_heat_capacity_J_per_K_mol_atoms": {"50 K": 1.5, "100 K": 6.6, "200 K": 15.1, "298 K": 19.3, "600 K": 23.3, "1000 K": 24.3}, "isochoric_specific_heat_at_298_K_J_per_g_K": 0.542, "mean_on_site_force_constant_N_per_m": {"Ni": 200, "Mn": 496, "O": 200}, "rms_displacement_along_one_axis_at_298_K_Å": {"Ni": 0.062, "Mn": 0.053, "O": 0.067}, "rms_displacement_along_one_axis_at_0_K_Å": {"Ni": 0.038, "Mn": 0.034, "O": 0.051}}, "structure": {"cell": {"a": 8.333}, "sites": [["Ni", "24d", 0, 0.25, 0.25], ["Mn", "4a", 0, 0, 0], ["O", "8c", 0.25, 0.25, 0.25], ["O", "24e", 0.2287, 0, 0]], "relaxed_in": "r²SCAN+U (U = 2.4 eV on Ni and 1.7 eV on Mn)", "starting_structure": "a measured one from the Crystallography Open Database"}, "ground_state": {"method": "r²SCAN+U", "program": "dft", "energy_above_hull_meV_per_atom": 1, "magnetic_order": "ferrimagnetic", "kind_of_order_is_decided_in_this_method": false}, "notes_on_the_results": {"notes": ["The zone's boundary is listed only where a wave doubles the cell. The softest mode there has 64% of its kinetic energy on Ni, 22% on O and 15% on Mn, and moves the atoms mostly across the wavevector. Ni moves furthest.", "The spectrum has no gap wider than 6 cm⁻¹.", "The remaining notes are on the crystal's structure and ground state.", "The magnetic order is undecided, since most of the net moment is that of Mn spins, alone or in chains or layers, on which the other spins' couplings largely cancel, and no order was obtained that differs only in that these alternate.", "In its magnetic order, a distortion strains the crystal by up to 0.3%, which is averaged out in the structure that is given."]}, "run_times": {"this_property": ["r²SCAN+U single point (15 atoms, 6×6×6 k-mesh, spin-polarised): 27 s on 4 vCPUs (AMD EPYC).", "r²SCAN+U single point, 49 runs (spin-polarised): from 29 s (15 atoms, 6×6×6 k-mesh) to 1.9 min (30 atoms, 108 k-points) on 16 vCPUs, summing to 49 min.", "PBEsol+U single point, 2 runs (15 atoms, spin-polarised): 8 s (4×4×4 k-mesh) and 14 s (7×7×7 k-mesh) on 4 vCPUs (AMD EPYC).", "PBEsol+U relaxation (15 atoms, 4×4×4 k-mesh, spin-polarised, 4 steps): 11 s on 4 vCPUs (AMD EPYC).", "PBEsol+U single point with band energies, 2 runs (15 atoms, 7×7×7 k-mesh, spin-polarised): 13 s (bands at 61 k-points) and 18 s (bands at 63 k-points) on 16 vCPUs (AMD EPYC).", "PBEsol+U single point with band energies, 2 runs (15 atoms, 7×7×7 k-mesh, spin-polarised): 19 s (bands at 15 k-points) and 22 s (bands at 26 k-points) on 4 vCPUs (AMD EPYC).", "PBEsol+U DFPT permittivity and Born charges with their ground state (15 atoms, 5×5×5 k-mesh, 6×6×6 k-mesh for the field's response in a reduced basis, spin-polarised): 1.9 min on 16 vCPUs (Intel Xeon).", "phonopy, phonon spectrum and thermal properties from given force constants (15 atoms): 3 s on 4 vCPUs (AMD EPYC).", "phonopy, phonon density of states from given force constants (15 atoms): 2 s on 4 vCPUs (AMD EPYC).", "phonopy, phonon dispersion from given force constants (15 atoms): 2 s on 4 vCPUs (AMD EPYC).", "Together these used 14 vCPU-hours."]}}